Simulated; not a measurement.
{"formula": "Sr2GeN2", "space_group": "Cmce", "property": "surface energy and work function", "of": {"face": "(0 1 0)", "termination": "Sr, with N at 0.36 Å beneath it as cut"}, "method": {"name": "r²SCAN on a slab", "program": "dft", "known_error": "In our r²SCAN tests, work functions were 0.2 eV too low on average and up to 0.7 (37 faces of 16 crystals), and five elements' mean surface energies within 21% of measurement; compounds' are untested."}, "notes": ["The surface stress is rough: in our test on one face of a metal, it went from 0.8 to 1.9 N/m with the mesh and the thickness.", "The cut breaks 12.1 Sr–N (2.57 to 2.73 Å) bonds per nm², for the two new faces together.", "The slab is bare and stoichiometric. A learned potential (PET-OMat) chose its cut and starting positions, from which r²SCAN relaxed it. A reconstruction may have been missed, and no other thickness was tried.", "The remaining notes are on the crystal's structure and ground state.", "A real form can lie above another if it is made at high pressure or temperature. DFT can also misrank two forms, as r²SCAN puts rutile above anatase, and hcp Co above bcc."], "caution": "The crystal's structure or ground state is in some doubt; see the notes after the results.", "values": {"surface_energy_J_per_m2": 0.65, "work_function_eV": 1.32, "tensile_surface_stress_averaged_over_directions_N_per_m": 1.3, "outer_atoms_move_out_from_slab_middle_A": {"Sr": -0.07}}, "structure": {"cell": {"a": 5.425, "b": 11.365, "c": 12.2}, "sites": [["Sr", "8f", 0, 0.0481, 0.1422], ["Sr", "8f", 0, 0.144, 0.5588], ["Ge", "8f", 0, 0.2398, 0.3203], ["N", "8f", 0, 0.0794, 0.3586], ["N", "8f", 0, 0.1604, 0.9401]], "relaxed_in": "r²SCAN", "starting_structure": "a calculated one from the Materials Project", "slab": {"atoms": 40, "thickness_A": 11.4, "surface_cell": {"a": 5.42, "b": 12.2, "gamma": 90.0}}}, "ground_state": {"method": "r²SCAN", "program": "dft", "energy_above_hull_meV_per_atom": 7, "magnetic_order": "none"}, "notes_on_the_results": {"notes": ["The remaining notes are on the crystal's structure and ground state.", "The crystal lies 7 meV per atom above another structure of this formula, a measured one (COD 1005028) in space group P4_2/mbc.", "The ground state's bands, in r²SCAN, touch or overlap only slightly, and that functional can close a real gap."]}, "run_times": {"this_property": ["The learned potential PET-OMat, first guess at the structure, which DFT may not use (20 atoms): 9 s on 4 vCPUs (AMD EPYC).", "The learned potential PET-OMat, screening and relaxations of candidate slabs, 4 runs: from 36 s (at most 112 atoms, 1 face) to 5.6 min (at most 112 atoms, 13 faces) on 16 vCPUs (AMD EPYC), summing to 9.9 min.", "r²SCAN relaxation in a fixed cell, 2 runs (cell with vacuum, 5 steps): 66 s (20 atoms, 49 k-points) and 3.0 min (80 atoms, 12 k-points) on 16 vCPUs (Intel Xeon).", "r²SCAN relaxation in a fixed cell (40 atoms, 21 k-points, cell with vacuum, 5 steps): 4.1 min on 4 vCPUs (Intel Xeon).", "r²SCAN single point, 2 runs (cell with vacuum): 1.7 min (20 atoms, 100 k-points) and 4.3 min (80 atoms, 25 k-points) on 4 vCPUs (Intel Xeon).", "r²SCAN single point, 3 runs: from 16 s to 3.7 min (both of those: 20 atoms, 600 k-points) on 16 vCPUs, summing to 4.5 min.", "r²SCAN single point (20 atoms, 600 k-points): 4 s on one H100 GPU.", "r²SCAN single point with band energies, 2 runs (cell with vacuum): 42 s (20 atoms, 100 k-points, bands at 26 k-points) and 2.4 min (80 atoms, 25 k-points, bands at 12 k-points) on 16 vCPUs (Intel Xeon).", "Together these used 6.5 vCPU-hours and 4 s of an H100.", "These runs were for 3 cuts of its faces together."]}}